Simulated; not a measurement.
{"formula": "HfRh6Ge4", "space_group": "P-6m2", "property": "electric field gradients and quadrupole couplings", "method": {"name": "r²SCAN", "program": "dft", "known_error": "In our tests on 74 crystals, 83 quadrupole couplings of various elements lay typically 10% from the measured ones, and within 25% four times in five, though small ones can be far off."}, "notes": ["The gradients are for atoms at rest. Vzz is the tensor's principal value of largest size. A coupling is the size of eQVzz/h, for the isotope's tabulated quadrupole moment Q (Stone, IAEA, INDC(NDS)-0833, 2021). A site's number counts its element's sites in the structure's order.", "Spin–orbit coupling is left out, which can move the gradients at and beside Hf. In our tests it moved some heavy elements' by next to nothing, and Bi's in Bi₂Se₃ by over half."], "caution": "Some of these results are doubtful; see the notes after them.", "structure": {"cell": {"a": 7.177, "c": 3.697}, "sites": [["Hf", "1a", 0, 0, 0], ["Rh", "3j", 0.5334, 0.4666, 0], ["Rh", "3k", 0.1929, 0.8071, 0.5], ["Ge", "1c", "1/3", "2/3", 0], ["Ge", "3k", 0.8051, 0.1949, 0.5]], "relaxed_in": "r²SCAN", "starting_structure": "a calculated one, made by putting other elements into a structure from the Materials Project or the Crystallography Open Database and relaxing it with the learned potential PET-OMat"}, "values": {"sites": {"Hf": {"Vzz_1e21_V_per_m2": -10.4, "asymmetry": 0.0, "isotope": "177Hf", "quadrupole_coupling_size_MHz": 846, "highest_NQR_line_MHz": 181}, "Rh1": {"Vzz_1e21_V_per_m2": 5.73, "asymmetry": 0.83}, "Rh2": {"Vzz_1e21_V_per_m2": -5.99, "asymmetry": 0.63}, "Ge1": {"Vzz_1e21_V_per_m2": 1.83, "asymmetry": 0.0, "Vzz_axis": "along c", "isotope": "73Ge", "quadrupole_coupling_size_MHz": 8.66, "highest_NQR_line_MHz": 1.44}, "Ge2": {"Vzz_1e21_V_per_m2": 8.73, "asymmetry": 0.67, "Vzz_axis": "at right angles to c", "isotope": "73Ge", "quadrupole_coupling_size_MHz": 41.4, "highest_NQR_line_MHz": 6.64}}}, "ground_state": {"method": "r²SCAN", "program": "dft", "energy_above_hull_meV_per_atom": 60, "magnetic_order": "none"}, "notes_on_the_results": {"notes": ["By Löwdin's projections, Ge1's p orbital along the axis of Vzz holds 0.93 electrons, and the two across it 0.96 each on average; Ge2's p orbital along the axis of Vzz holds 0.87 electrons, and the two across it 0.98 each on average. These counts move charge from anions to cations, so they compare only between sites with like neighbours, and to about 0.03 electron. In our tests an imbalance of under 0.2 electron followed the gradient poorly.", "At Hf, Rh1 and Rh2, a coarser mesh of k-points may change the gradient by up to a quarter, or by 0.04 × 10²¹ V/m² where it is small.", "Where the asymmetry is near 1, Vzz's sign and axis say little."]}, "run_times": {"this_property": ["r²SCAN single point with electric field gradients, 2 runs (11 atoms): 44 s (637 k-points) and 61 s (1,377 k-points) on 4 vCPUs.", "r²SCAN single point (11 atoms, 637 k-points): 54 s on 4 vCPUs (Intel Xeon).", "Together these used 11 vCPU-minutes."]}}